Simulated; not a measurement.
{"series": "ZrO2 with n In on cation sites and n Ta on cation sites, in a cell of 32 formula units, stress-free", "what_changes": "the number n", "about": "These values are gathered from the members' own records, and the series may have further members that aren't given here. A pair of members is compared in the methods that have both. The methods disagree on it if two put it in opposite orders, each by more than any stated margin, and it's otherwise too close to tell if one is within that margin. Signs are counted likewise. A percentage is null where the mean size is within the margin. Agreement between methods doesn't show that they're right.", "quantities": [{"quantity": "the monoclinic (P2₁/c) phase's energy over the polar phase's, in meV per formula unit", "methods_and_checks": ["DFT, from structures that the learned potential PET-MAD proposed. Each semilocal functional has its own relaxations, and any other method is a single point on those of r²SCAN+rVV10. The nearest checks against measurements follow, for r²SCAN+rVV10. The tetragonal phase's energy over the monoclinic's at 0 K, against the heats of that change in hot HfO2 and ZrO2: 28% too high on 2 values (mark 30%); the change is 98% off. This missed our marks. Whether the dopants with which one lab found a high remanent polarisation (Y, La, Sr, Ba, Nd, Sm and Er) favour polar over monoclinic HfO2, at 6.25%, more than those with a low one (Al, Ga, In, Mg, Co and Ni): 42 of 42 pairs go the right way. This met our marks. The order within either group wasn't tested. Which way HfO2's phases move with more Y, Sr, Ba, Mg or Ce, against experiment: 5 of 6 go the right way. This met our marks. The wrong one is Mg's."], "members": [{"member": "n = 0 (Zr32O64)", "r²SCAN+rVV10": -34.2, "r²SCAN": -50.4, "PBEsol": -52.7, "LDA": -39.5, "HSE06": -62.7, "RPA@r²SCAN": -39.3}, {"member": "n = 1 (Zr30InTaO64)", "r²SCAN+rVV10": -31.9, "r²SCAN": -47.8, "PBEsol": -49.9, "LDA": -37.0, "HSE06": -59.2}, {"member": "n = 2 (Zr28In2Ta2O64)", "r²SCAN+rVV10": -28.1, "r²SCAN": -43.9, "PBEsol": -45.7, "LDA": -32.8, "HSE06": -55.4}, {"member": "n = 4 (Zr24In4Ta4O64)", "r²SCAN+rVV10": -23.6, "r²SCAN": -38.8, "PBEsol": -40.9, "LDA": -28.9, "HSE06": -49.6}], "agreement": {"margin": 2.0, "all methods": {"on_each_member's_sign": {"agree": 4, "disagree": 0}, "on_each_pair's_order": {"agree": 6, "disagree": 0}}, "r²SCAN against r²SCAN+rVV10": {"on_each_member's_sign": {"agree": 4, "disagree": 0}, "on_each_pair's_order": {"agree": 6, "disagree": 0}, "mean_difference": -15.8, "mean_absolute_difference_as_percent_of_the_mean_size": 53.6, "mean_absolute_difference_in_changes_between_members_as_percent_of_their_mean_size": 8.7}, "PBEsol against r²SCAN+rVV10": {"on_each_member's_sign": {"agree": 4, "disagree": 0}, "on_each_pair's_order": {"agree": 6, "disagree": 0}, "mean_difference": -17.9, "mean_absolute_difference_as_percent_of_the_mean_size": 60.6, "mean_absolute_difference_in_changes_between_members_as_percent_of_their_mean_size": 11.2}, "LDA against r²SCAN+rVV10": {"on_each_member's_sign": {"agree": 4, "disagree": 0}, "on_each_pair's_order": {"agree": 6, "disagree": 0}, "mean_difference": -5.1, "mean_absolute_difference_as_percent_of_the_mean_size": 17.3, "mean_absolute_difference_in_changes_between_members_as_percent_of_their_mean_size": 5.6}, "HSE06 against r²SCAN+rVV10": {"on_each_member's_sign": {"agree": 4, "disagree": 0}, "on_each_pair's_order": {"agree": 6, "disagree": 0}, "mean_difference": -27.3, "mean_absolute_difference_as_percent_of_the_mean_size": 92.6, "mean_absolute_difference_in_changes_between_members_as_percent_of_their_mean_size": 21.1}}}, {"quantity": "the tetragonal (P4₂/nmc) phase's energy over the polar phase's, in meV per formula unit", "methods_and_checks": ["DFT, from structures that the learned potential PET-MAD proposed. Each semilocal functional has its own relaxations, and any other method is a single point on those of r²SCAN+rVV10. The nearest checks against measurements follow, for r²SCAN+rVV10. The tetragonal phase's energy over the monoclinic's at 0 K, against the heats of that change in hot HfO2 and ZrO2: 28% too high on 2 values (mark 30%); the change is 98% off. This missed our marks. Whether the dopants with which one lab found a high remanent polarisation (Y, La, Sr, Ba, Nd, Sm and Er) favour polar over monoclinic HfO2, at 6.25%, more than those with a low one (Al, Ga, In, Mg, Co and Ni): 42 of 42 pairs go the right way. This met our marks. The order within either group wasn't tested. Which way HfO2's phases move with more Y, Sr, Ba, Mg or Ce, against experiment: 5 of 6 go the right way. This met our marks. The wrong one is Mg's."], "members": [{"member": "n = 0 (Zr32O64)", "r²SCAN+rVV10": 26.8, "r²SCAN": 30.4, "PBEsol": 26.0, "LDA": 10.1, "HSE06": 31.7, "RPA@r²SCAN": 24.3}, {"member": "n = 1 (Zr30InTaO64)", "r²SCAN+rVV10": 29.4, "r²SCAN": 31.9, "PBEsol": 28.8, "LDA": 15.2, "HSE06": 33.5}, {"member": "n = 2 (Zr28In2Ta2O64)", "r²SCAN+rVV10": 32.4, "r²SCAN": 33.5, "PBEsol": 31.6, "LDA": 21.9, "HSE06": 34.7}, {"member": "n = 4 (Zr24In4Ta4O64)", "note": "Its own record lists a doubt. Of the Hf and Zr that could have eight bonds in the tetragonal cell, fewer keep them in r²SCAN (67%) than in r²SCAN+rVV10 (100%). So that cell has distorted there, and part of the difference between the functionals is one of structure.", "r²SCAN+rVV10": 27.9, "PBEsol": 27.0, "LDA": 23.5, "HSE06": 26.0}]}, {"quantity": "the polar phase's gap, in eV", "methods_and_checks": ["DFT, from structures that the learned potential PET-MAD proposed. Each semilocal functional has its own relaxations, and any other method is a single point on those of r²SCAN+rVV10. The gap counts a defect's level. The nearest checks against measurements follow. The HSE06 gap, against a film of Hf0.5Zr0.5O2: 6% too high on 1 value (mark 10%). This met our marks."], "members": [{"member": "n = 0 (Zr32O64)", "r²SCAN+rVV10": 4.4, "r²SCAN": 4.4, "PBEsol": 3.87, "LDA": 3.9, "HSE06": 5.52, "G₀W₀@r²SCAN": 5.76}, {"member": "n = 1 (Zr30InTaO64)", "r²SCAN+rVV10": 4.13, "r²SCAN": 4.14, "PBEsol": 3.62, "LDA": 3.62, "HSE06": 5.25}, {"member": "n = 2 (Zr28In2Ta2O64)", "r²SCAN+rVV10": 4.17, "r²SCAN": 4.18, "PBEsol": 3.66, "LDA": 3.66, "HSE06": 5.29}, {"member": "n = 4 (Zr24In4Ta4O64)", "r²SCAN+rVV10": 4.08, "r²SCAN": 4.09, "PBEsol": 3.56, "LDA": 3.56, "HSE06": 5.2}], "agreement": {"margin": 0.03, "all methods": {"on_each_member's_sign": {"agree": 4, "disagree": 0}, "on_each_pair's_order": {"agree": 6, "disagree": 0}}, "r²SCAN against r²SCAN+rVV10": {"on_each_member's_sign": {"agree": 4, "disagree": 0}, "on_each_pair's_order": {"agree": 6, "disagree": 0}, "mean_difference": 0.0075, "mean_absolute_difference_as_percent_of_the_mean_size": 0.2, "mean_absolute_difference_in_changes_between_members_as_percent_of_their_mean_size": 3.0}, "PBEsol against r²SCAN+rVV10": {"on_each_member's_sign": {"agree": 4, "disagree": 0}, "on_each_pair's_order": {"agree": 6, "disagree": 0}, "mean_difference": -0.517, "mean_absolute_difference_as_percent_of_the_mean_size": 12.3, "mean_absolute_difference_in_changes_between_members_as_percent_of_their_mean_size": 7.0}, "LDA against r²SCAN+rVV10": {"on_each_member's_sign": {"agree": 4, "disagree": 0}, "on_each_pair's_order": {"agree": 6, "disagree": 0}, "mean_difference": -0.51, "mean_absolute_difference_as_percent_of_the_mean_size": 12.2, "mean_absolute_difference_in_changes_between_members_as_percent_of_their_mean_size": 6.0}, "HSE06 against r²SCAN+rVV10": {"on_each_member's_sign": {"agree": 4, "disagree": 0}, "on_each_pair's_order": {"agree": 6, "disagree": 0}, "mean_difference": 1.12, "mean_absolute_difference_as_percent_of_the_mean_size": 26.7, "mean_absolute_difference_in_changes_between_members_as_percent_of_their_mean_size": 0.0}}}, {"quantity": "the barrier to uniform reversal by the tetragonal structure, in meV per formula unit", "methods_and_checks": ["DFT, from structures that the learned potential PET-MAD proposed. Each semilocal functional has its own relaxations, and any other method is a single point on those of r²SCAN+rVV10. A barrier is its top over the starting state, so it leaves out the larger climb from any lower structure on the way. Barriers have no measured values. The nearest checks against measurements follow, for r²SCAN+rVV10. The steepest slope of a uniform reversal's energy against its polarisation, on the route where it's least, against the coercive fields along c of (111) HfO2 films with Ce, Y or Zr: 7.7 times as large on 5 values (mark 50%). This missed our marks. Films switch by nuclei and moving walls."], "members": [{"member": "n = 0 (Zr32O64)", "r²SCAN+rVV10": 42.2, "r²SCAN": 40.8, "PBEsol": 41.5, "LDA": 39.0, "HSE06": 41.1, "RPA@r²SCAN": 45.6}, {"member": "n = 1 (Zr30InTaO64)", "r²SCAN+rVV10": 41.9, "r²SCAN": 40.6, "PBEsol": 41.1, "LDA": 39.2, "HSE06": 40.5}, {"member": "n = 2 (Zr28In2Ta2O64)", "r²SCAN+rVV10": 42.7, "r²SCAN": 40.8, "PBEsol": 41.7, "LDA": 40.0, "HSE06": 41.2}, {"member": "n = 4 (Zr24In4Ta4O64)", "r²SCAN": 42.1, "PBEsol": 43.9, "LDA": 44.4, "HSE06": 43.1}]}, {"quantity": "the barrier to uniform reversal across the cation planes, in meV per formula unit", "methods_and_checks": ["DFT, from structures that the learned potential PET-MAD proposed. Each semilocal functional has its own relaxations, and any other method is a single point on those of r²SCAN+rVV10. A barrier is its top over the starting state, so it leaves out the larger climb from any lower structure on the way. Barriers have no measured values. The nearest checks against measurements follow, for r²SCAN+rVV10. The steepest slope of a uniform reversal's energy against its polarisation, on the route where it's least, against the coercive fields along c of (111) HfO2 films with Ce, Y or Zr: 7.7 times as large on 5 values (mark 50%). This missed our marks. Films switch by nuclei and moving walls."], "members": [{"member": "n = 0 (Zr32O64)", "r²SCAN+rVV10": 129.1, "r²SCAN": 142.4, "PBEsol": 134.8, "LDA": 130.7, "HSE06": 163.8, "RPA@r²SCAN": 144.0}, {"member": "n = 1 (Zr30InTaO64)", "r²SCAN+rVV10": 129.9, "r²SCAN": 142.9, "PBEsol": 135.1, "LDA": 131.2, "HSE06": 163.9}, {"member": "n = 2 (Zr28In2Ta2O64)", "r²SCAN+rVV10": 126.8, "r²SCAN": 139.3, "PBEsol": 131.8, "LDA": 128.4, "HSE06": 159.8}, {"member": "n = 4 (Zr24In4Ta4O64)", "r²SCAN+rVV10": 126.7, "r²SCAN": 138.6, "PBEsol": 129.3, "LDA": 125.9, "HSE06": 157.2}], "agreement": {"margin": 2.0, "all methods": {"on_each_member's_sign": {"agree": 4, "disagree": 0}, "on_each_pair's_order": {"agree": 4, "disagree": 0, "too_close_to_tell": 2}}, "r²SCAN against r²SCAN+rVV10": {"on_each_member's_sign": {"agree": 4, "disagree": 0}, "on_each_pair's_order": {"agree": 4, "disagree": 0, "too_close_to_tell": 2}, "mean_difference": 12.7, "mean_absolute_difference_as_percent_of_the_mean_size": 9.9, "mean_absolute_difference_in_changes_between_members_as_percent_of_their_mean_size": null}, "PBEsol against r²SCAN+rVV10": {"on_each_member's_sign": {"agree": 4, "disagree": 0}, "on_each_pair's_order": {"agree": 4, "disagree": 0, "too_close_to_tell": 2}, "mean_difference": 4.63, "mean_absolute_difference_as_percent_of_the_mean_size": 3.6, "mean_absolute_difference_in_changes_between_members_as_percent_of_their_mean_size": null}, "LDA against r²SCAN+rVV10": {"on_each_member's_sign": {"agree": 4, "disagree": 0}, "on_each_pair's_order": {"agree": 4, "disagree": 0, "too_close_to_tell": 2}, "mean_difference": 0.925, "mean_absolute_difference_as_percent_of_the_mean_size": 1.0, "mean_absolute_difference_in_changes_between_members_as_percent_of_their_mean_size": null}, "HSE06 against r²SCAN+rVV10": {"on_each_member's_sign": {"agree": 4, "disagree": 0}, "on_each_pair's_order": {"agree": 4, "disagree": 0, "too_close_to_tell": 2}, "mean_difference": 33.1, "mean_absolute_difference_as_percent_of_the_mean_size": 25.8, "mean_absolute_difference_in_changes_between_members_as_percent_of_their_mean_size": null}}}, {"quantity": "the barrier on the lowest free path found, in meV per formula unit", "methods_and_checks": ["DFT, from structures that the learned potential PET-MAD proposed. Each semilocal functional has its own relaxations, and any other method is a single point on those of r²SCAN+rVV10. A barrier is its top over the starting state, so it leaves out the larger climb from any lower structure on the way. On a free path the rows of atoms needn't reverse in step, so its barrier depends on the cell's size. The main method is r²SCAN+rVV10. The other methods have only the saddle that is highest in the main one. Barriers have no measured values. The nearest checks against measurements follow, for r²SCAN+rVV10. The steepest slope of a uniform reversal's energy against its polarisation, on the route where it's least, against the coercive fields along c of (111) HfO2 films with Ce, Y or Zr: 7.7 times as large on 5 values (mark 50%). This missed our marks. Films switch by nuclei and moving walls."], "members": [{"member": "n = 0 (Zr32O64)", "note": "Its rows are in step at its top.", "r²SCAN+rVV10": 42.2, "r²SCAN": 40.8, "PBEsol": 41.6, "LDA": 38.3, "HSE06": 40.9}, {"member": "n = 1 (Zr30InTaO64)", "r²SCAN+rVV10": 38.1, "r²SCAN": 37.3, "PBEsol": 37.0, "LDA": 32.9, "HSE06": 37.3}, {"member": "n = 2 (Zr28In2Ta2O64)", "r²SCAN+rVV10": 38.8, "r²SCAN": 36.8, "PBEsol": 37.9, "LDA": 35.2, "HSE06": 37.1}, {"member": "n = 4 (Zr24In4Ta4O64)", "r²SCAN+rVV10": 36.2, "r²SCAN": 27.3, "PBEsol": 36.2, "LDA": 34.5, "HSE06": 28.9}], "agreement": {"margin": 2.0, "all methods": {"on_each_member's_sign": {"agree": 4, "disagree": 0}, "on_each_pair's_order": {"agree": 3, "disagree": 0, "too_close_to_tell": 3}}, "r²SCAN against r²SCAN+rVV10": {"on_each_member's_sign": {"agree": 4, "disagree": 0}, "on_each_pair's_order": {"agree": 4, "disagree": 0, "too_close_to_tell": 2}, "mean_difference": -3.28, "mean_absolute_difference_as_percent_of_the_mean_size": 8.4, "mean_absolute_difference_in_changes_between_members_as_percent_of_their_mean_size": 133.2}, "PBEsol against r²SCAN+rVV10": {"on_each_member's_sign": {"agree": 4, "disagree": 0}, "on_each_pair's_order": {"agree": 3, "disagree": 0, "too_close_to_tell": 3}, "mean_difference": -0.65, "mean_absolute_difference_as_percent_of_the_mean_size": 1.7, "mean_absolute_difference_in_changes_between_members_as_percent_of_their_mean_size": 19.3}, "LDA against r²SCAN+rVV10": {"on_each_member's_sign": {"agree": 4, "disagree": 0}, "on_each_pair's_order": {"agree": 3, "disagree": 0, "too_close_to_tell": 3}, "mean_difference": -3.6, "mean_absolute_difference_as_percent_of_the_mean_size": 9.3, "mean_absolute_difference_in_changes_between_members_as_percent_of_their_mean_size": 57.8}, "HSE06 against r²SCAN+rVV10": {"on_each_member's_sign": {"agree": 4, "disagree": 0}, "on_each_pair's_order": {"agree": 4, "disagree": 0, "too_close_to_tell": 2}, "mean_difference": -2.78, "mean_absolute_difference_as_percent_of_the_mean_size": 7.1, "mean_absolute_difference_in_changes_between_members_as_percent_of_their_mean_size": 106.4}}}, {"quantity": "the polarisation that reverses by the tetragonal structure, in μC/cm²", "methods_and_checks": ["DFT, from structures that the learned potential PET-MAD proposed. Each semilocal functional has its own relaxations, and any other method is a single point on those of r²SCAN+rVV10. The nearest checks against measurements follow, for r²SCAN+rVV10. The polarisation by the tetragonal route, against spontaneous ones inferred from Y-doped HfO2 films: 12% off on 3 values (mark 20%). This met our marks. That polarisation, against √3 times the remanent one of (111) HfO2 films with Ce, Y or Zr: 2.1 times as large on 5 values (mark 20%); the changes are 46% off; 2 of 2 go the right way. This missed our marks. A remanent value counts only the part of a film that is polar and switches."], "members": [{"member": "n = 0 (Zr32O64)", "r²SCAN+rVV10": 53.7, "r²SCAN": 51.7, "PBEsol": 54.5, "LDA": 56.4}, {"member": "n = 1 (Zr30InTaO64)", "r²SCAN+rVV10": 53.5, "r²SCAN": 51.3, "PBEsol": 54.2, "LDA": 56.3}, {"member": "n = 2 (Zr28In2Ta2O64)", "r²SCAN+rVV10": 53.4, "r²SCAN": 51.1, "PBEsol": 54.0, "LDA": 56.2}, {"member": "n = 4 (Zr24In4Ta4O64)", "r²SCAN+rVV10": 52.7, "r²SCAN": 49.7, "PBEsol": 53.0, "LDA": 55.7}], "agreement": {"margin": 0.3, "all methods": {"on_each_member's_sign": {"agree": 4, "disagree": 0}, "on_each_pair's_order": {"agree": 3, "disagree": 0, "too_close_to_tell": 3}}, "r²SCAN against r²SCAN+rVV10": {"on_each_member's_sign": {"agree": 4, "disagree": 0}, "on_each_pair's_order": {"agree": 3, "disagree": 0, "too_close_to_tell": 3}, "mean_difference": -2.38, "mean_absolute_difference_as_percent_of_the_mean_size": 4.5, "mean_absolute_difference_in_changes_between_members_as_percent_of_their_mean_size": 100.0}, "PBEsol against r²SCAN+rVV10": {"on_each_member's_sign": {"agree": 4, "disagree": 0}, "on_each_pair's_order": {"agree": 3, "disagree": 0, "too_close_to_tell": 3}, "mean_difference": 0.6, "mean_absolute_difference_as_percent_of_the_mean_size": 1.1, "mean_absolute_difference_in_changes_between_members_as_percent_of_their_mean_size": 51.6}, "LDA against r²SCAN+rVV10": {"on_each_member's_sign": {"agree": 4, "disagree": 0}, "on_each_pair's_order": {"agree": 3, "disagree": 0, "too_close_to_tell": 3}, "mean_difference": 2.82, "mean_absolute_difference_as_percent_of_the_mean_size": 5.3, "mean_absolute_difference_in_changes_between_members_as_percent_of_their_mean_size": 29.0}}}, {"quantity": "the polarisation that reverses across the cation planes, in μC/cm²", "methods_and_checks": ["DFT, from structures that the learned potential PET-MAD proposed. Each semilocal functional has its own relaxations, and any other method is a single point on those of r²SCAN+rVV10. The nearest checks against measurements follow, for r²SCAN+rVV10. The polarisation by the tetragonal route, against spontaneous ones inferred from Y-doped HfO2 films: 12% off on 3 values (mark 20%). This met our marks. That polarisation, against √3 times the remanent one of (111) HfO2 films with Ce, Y or Zr: 2.1 times as large on 5 values (mark 20%); the changes are 46% off; 2 of 2 go the right way. This missed our marks. A remanent value counts only the part of a film that is polar and switches."], "members": [{"member": "n = 0 (Zr32O64)", "r²SCAN+rVV10": 66.5, "r²SCAN": 67.8, "PBEsol": 66.2, "LDA": 66.1}, {"member": "n = 1 (Zr30InTaO64)", "r²SCAN+rVV10": 66.8, "r²SCAN": 68.3, "PBEsol": 66.6, "LDA": 66.4}, {"member": "n = 2 (Zr28In2Ta2O64)", "r²SCAN+rVV10": 67.0, "r²SCAN": 68.7, "PBEsol": 66.9, "LDA": 66.5}, {"member": "n = 4 (Zr24In4Ta4O64)", "r²SCAN+rVV10": 67.6, "r²SCAN": 69.8, "PBEsol": 67.6, "LDA": 67.0}], "agreement": {"margin": 0.3, "all methods": {"on_each_member's_sign": {"agree": 4, "disagree": 0}, "on_each_pair's_order": {"agree": 4, "disagree": 0, "too_close_to_tell": 2}}, "r²SCAN against r²SCAN+rVV10": {"on_each_member's_sign": {"agree": 4, "disagree": 0}, "on_each_pair's_order": {"agree": 4, "disagree": 0, "too_close_to_tell": 2}, "mean_difference": 1.68, "mean_absolute_difference_as_percent_of_the_mean_size": 2.5, "mean_absolute_difference_in_changes_between_members_as_percent_of_their_mean_size": 82.9}, "PBEsol against r²SCAN+rVV10": {"on_each_member's_sign": {"agree": 4, "disagree": 0}, "on_each_pair's_order": {"agree": 4, "disagree": 0, "too_close_to_tell": 2}, "mean_difference": -0.15, "mean_absolute_difference_as_percent_of_the_mean_size": 0.2, "mean_absolute_difference_in_changes_between_members_as_percent_of_their_mean_size": 28.6}, "LDA against r²SCAN+rVV10": {"on_each_member's_sign": {"agree": 4, "disagree": 0}, "on_each_pair's_order": {"agree": 4, "disagree": 0, "too_close_to_tell": 2}, "mean_difference": -0.475, "mean_absolute_difference_as_percent_of_the_mean_size": 0.7, "mean_absolute_difference_in_changes_between_members_as_percent_of_their_mean_size": 20.0}}}]}